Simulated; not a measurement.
{"formula": "Cs2RbHoCl6", "space_group": "P2_1/c", "property": "effective masses", "method": {"name": "r²SCAN+rVV10 without spin–orbit coupling or phonons, as the bare bands' conductivity masses, averaged over each edge's carriers at 300 K", "program": "Our DFT code and BoltzTraP2 26.3.1"}, "notes": ["A carrier's mass is the harmonic mean over directions.", "The distance to the next band is the least at one k-point, among the states within 0.1 eV of the edge.", "A density-of-states mass gives the effective density of states at 300 K, and can lie under the conductivity mass where a band isn't parabolic.", "Real 4f levels, which are left out, can lie within the gap, and then take the place of a band edge.", "Spin–orbit coupling splits a degenerate valence top, and can make the holes' density-of-states mass lighter.", "Values are capped at 50 mₑ. A heavier mass is only rough, and the interpolation's noise can make it far too light.", "Coordinates of k are in the reciprocal axes of the conventional cell.", "The remaining notes are on the crystal's structure and ground state.", "Ho is calculated as trivalent, with its 4f electrons held in the core, so their moment and levels are left out. Its PAW file is pslibrary's, regenerated with an added f projector that was set by agreement with VASP.", "The gap in r²SCAN+rVV10 is usually too narrow, but the 4f levels that are left out, above all Pr's and Tb's, can really lie inside a wide gap, and make the real one narrower still."], "caution": "Some of these results are doubtful; see the notes after them.", "values": {"electron_mass_mₑ": 2.4, "electron_masses_by_direction_mₑ": {"at 3° from the normal to the ab plane": 1.8, "along b": 2.4, "at 3° from a": 3.4}, "electron_density_of_states_mass_mₑ": 2.8, "effective_density_of_conduction_states_at_300_K_per_cm3": 1.1e+20, "conduction_bottom_at": "Γ", "distance_to_the_next_conduction_band_eV": 0.0, "hole_mass_mₑ": 19, "hole_masses_by_direction_mₑ": {"along b": 10, "at 2° from a": 21, "at 2° from the normal to the ab plane": "over 50"}, "hole_density_of_states_mass_mₑ": 15, "effective_density_of_valence_states_at_300_K_per_cm3": 1.5e+21, "valence_top_at": "zone-boundary point k = (0, 0.5, 0.5)", "distance_to_the_next_valence_band_eV": 0.0}, "structure": {"cell": {"a": 7.666, "b": 8.142, "c": 13.561, "beta": 124.06}, "sites": [["Cs", "4e", 0.2306, 0.0633, 0.7512], ["Rb", "2a", 0, 0, 0], ["Ho", "2d", 0.5, 0, 0.5], ["Cl", "4e", 0.1814, 0.173, 0.4643], ["Cl", "4e", 0.2886, 0.7269, 0.4598], ["Cl", "4e", 0.3482, 0.0188, 0.2733]], "relaxed_in": "r²SCAN+rVV10", "starting_structure": "a calculated one from the Alexandria database"}, "ground_state": {"method": "r²SCAN+rVV10", "program": "our DFT code", "energy_above_hull_meV_per_atom": 15, "magnetic_order_without_4f_moments": "none"}, "notes_on_the_results": {"notes": ["Holes, whose edge lies at the zone-boundary point k = (0, 0.5, 0.5): 10.1 mₑ along b, 20.9 at 2° from a and 78 at 2° from the normal to the ab plane, with a harmonic mean of 18.8. Their density-of-states mass, with all bands and valleys, is 15.2 mₑ. Two bands meet at the edge, to within 5 meV."], "on_the_method": {"known_error": "We have no test on bands as narrow as its holes', whose masses depend strongly on the functional, and whose real carriers often hop as small polarons."}}, "run_times": {"this_property": ["Our DFT code, r²SCAN+rVV10 single point with band energies, 6 runs (20 atoms, 18 k-points): from 12 s (bands at 28 k-points) to 55 s (bands at 320 k-points) on 16 vCPUs, summing to 3.3 min.", "Our DFT code, r²SCAN+rVV10 single point with band energies (20 atoms, 18 k-points, bands at 1 k-point): 23 s on 4 vCPUs (Intel Xeon).", "BoltzTraP2, band interpolation and Boltzmann transport (20 atoms, 23 bands, 457 irreducible k-points): 22 s on 4 vCPUs (AMD EPYC).", "Together these used 55 vCPU-minutes."]}}